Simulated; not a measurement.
{"formula": "Li2AgPuCl6", "space_group": "R3", "property": "relaxed structure and formation energy", "method": {"name": "r²SCAN", "program": "dft", "known_error": "On compounds of Pa to Cm in our tests, with or without rVV10, it missed over 50 measured formation enthalpies by 0.07 to 0.08 eV per atom and 147 volumes by 2.2% on average."}, "notes": ["A learned potential took the relaxation's first steps, and DFT finished it. No distortion of lower symmetry was looked for, except any that an order of spins or orbitals brings, so the crystal may be unstable against one.", "The values with spin–orbit coupling rest on a further run, with no atom moved and the spins started along c. All the others leave it out. With Pa to Cm we haven't tested the coupling's effect on the formation energy against measurement, and it can differ much between functionals and between programs.", "The hull is built from a list of measured and predicted phases of these elements, in the same method. Most of those were relaxed by a learned potential and then loosely by DFT, which in a few left the potential's cell as it was.", "In our tests the cohesive energies of 22 transition metals missed by 0.4 eV per atom on average, and a compound carries its elements' errors in proportion.", "In our tests the cohesive energies of Th to Cm missed by up to 1 eV per atom.", "The density takes Pu's mass number as 244.", "A label such as Li1 counts that element's sites, in the structure's order.", "The formation energy is relative to bcc Li, fcc Ag, distorted δ-Pu (not its usual form, antiferromagnetic in r²SCAN, unlike the real metal) and Cl₂ molecules.", "Our list of phases has no other structure of this formula, so none was compared.", "A partly filled 5f shell has several states in r²SCAN, and a calculation can end in one that is up to 0.1 eV per atom above the lowest, with another gap and another ranking of the magnetic orders.", "The moments on plutonium are the spins alone, without the orbital moment, which opposes the spin and is usually as large or larger. The real moments on plutonium, and their order, may be quite different, or they may vanish. With five 5f electrons plutonium's real moment is about 1 μB at most, and with six it is zero, so a larger spin here doesn't mean a larger real moment.", "Plutonium has no stable isotope, so this crystal is radioactive.", "With spin–orbit coupling a gap in r²SCAN is usually too narrow, so it needn't be nearer the real one than the gap without.", "r²SCAN can choose the wrong magnetic order, or give one to a crystal that really has none."], "caution": "Some of these results are doubtful; see the notes after them.", "values": {"formation_energy_eV_per_atom": -1.909, "energy_above_hull_meV_per_atom": 32, "cohesive_energy_eV_per_atom": 3.61, "band_gap_eV": 1.12, "gap_is_direct": true, "least_direct_gap_eV": 1.12, "density_g_per_cm3": 4.13, "volume_Å3_per_atom": 23.28, "magnetic_order": "ferromagnetic", "kind_of_order_is_decided_in_this_method": false, "net_moment_μB_per_formula_unit": 5.0, "formation_energy_with_spin_orbit_eV_per_atom": -1.897, "band_gap_with_spin_orbit_eV": 0.97, "dimensions_of_bonding": 3, "is_polar": true, "nearest_neighbours_Å": {"Li–Cl": 2.48, "Ag–Cl": 2.66, "Pu–Cl": 2.72}, "neighbours": {"Li1": "6 Cl (3 at 2.53 and 3 at 2.67 Å) [LiCl₆ octahedron, angles 84 to 95°]", "Li2": "6 Cl (3 at 2.48 and 3 at 2.77 Å) [LiCl₆ octahedron, uneven bonds, angles 81 to 99°]", "Ag": "6 Cl (3 at 2.66 and 3 at 2.90 Å) [AgCl₆ octahedron, angles 76 to 107°]", "Pu": "6 Cl (3 at 2.72 and 3 at 2.75 Å) [PuCl₆ octahedron, angles 82 to 102°]", "Cl1": "2 Li at 2.53 and 2.77 Å, 1 Ag at 2.66 Å and 1 Pu at 2.75 Å", "Cl2": "2 Li at 2.48 and 2.67 Å, 1 Pu at 2.72 Å and 1 Ag at 2.90 Å"}, "shortest_distances_of_other_pairs_Å": {"Li–Pu": 3.64, "Li–Ag": 3.72}, "lowest_mixture_of_other_formulas": [{"formula": "LiCl", "space_group": "Fm-3m", "share_of_atoms": 0.4, "formation_energy_eV_per_atom": -2.071, "structure_is_from": "the Materials Project"}, {"formula": "PuCl3", "space_group": "P6_3/m", "share_of_atoms": 0.4, "formation_energy_eV_per_atom": -2.462, "structure_is_from": "the Materials Project"}, {"formula": "AgCl", "space_group": "Fm-3m", "share_of_atoms": 0.2, "formation_energy_eV_per_atom": -0.642, "structure_is_from": "the Materials Project"}], "energy_above_that_mixture_meV_per_atom": 32}, "structure": {"cell": {"a": 6.676, "c": 18.097}, "sites": [["Li", "3a", 0, 0, 0], ["Li", "3a", 0, 0, 0.4919], ["Ag", "3a", 0, 0, 0.2057], ["Pu", "3a", 0, 0, 0.693], ["Cl", "9b", 0.0078, 0.6331, 0.26], ["Cl", "9b", 0.011, 0.3703, 0.76]], "relaxed_in": "r²SCAN", "before_relaxation": {"source": "a calculated one from the Alexandria database", "space_group": "R3", "cell": {"a": 6.698, "c": 18.472}, "sites": [["Li", "3a", 0, 0, 0], ["Li", "3a", 0, 0, 0.4915], ["Ag", "3a", 0, 0, 0.2041], ["Pu", "3a", 0, 0, 0.69], ["Cl", "9b", 0.0105, 0.6341, 0.259], ["Cl", "9b", 0.0115, 0.364, 0.7591]]}}, "notes_on_the_results": {"notes": ["Through its 6 Cl, Li1 shares a face with 1 Ag, edges with 3 Pu, and corners with 6 Li (Li–Cl–Li 137 to 141°) and 3 Ag. Through its 6 Cl, Li2 shares a face with 1 Pu, edges with 3 Ag, and corners with 6 Li (Li–Cl–Li 137 to 141°) and 3 Pu. Through its 6 Cl, Ag shares a face with 1 Li, edges with 3 Li, and corners with 3 Li and 6 Pu. Through its 6 Cl, Pu shares a face with 1 Li, edges with 3 Li, and corners with 3 Li and 6 Ag.", "The magnetic order is undecided, since the lowest states are too close to rank with confidence.", "A distortion to a lower symmetry strains the crystal by up to 0.3% and shifts atoms by up to 0.05 Å, which is averaged out in the structure that is given. Before that averaging, Pu has 6 Cl at 2.71 to 2.76 Å.", "The band gap is direct, at the zone-boundary point k = (0, 0.5, 1). Both edges of the gap belong to the majority spin. The conduction bands are as low at a point near k = (0.17, 0.22, 0.11), to within 0.01 eV. r²SCAN puts the filled 5f levels of plutonium too high and the empty ones too low, so the real gap may be much wider than r²SCAN's, as it was by 1.5 to 2 eV in our tests of three dioxides. Here k is in the reciprocal axes of the conventional cell."]}, "run_times": {"relaxation_and_ground_state": ["The learned potential PET-OMat, first guess at the structure, which DFT may not use (10 atoms): 11 s on 4 vCPUs (AMD EPYC).", "r²SCAN single point, 4 runs (10 atoms, spin-polarised): from 39 s (50 k-points) to 53 s (108 k-points, light settings) on 4 vCPUs (Intel Xeon), summing to 3.1 min.", "r²SCAN single point, 12 runs (spin-polarised): from 20 s (20 atoms, 49 k-points, light settings) to 21 min (40 atoms, 64 k-points, light settings) on 16 vCPUs (Intel Xeon), summing to 68 min.", "r²SCAN relaxation, 3 runs (spin-polarised): from 91 s (10 atoms, 98 k-points, 8 steps) to 12 min (20 atoms, 24 k-points, 8 steps) on 16 vCPUs (Intel Xeon), summing to 24 min.", "r²SCAN relaxation, with its SCF unconverged (20 atoms, 24 k-points, spin-polarised): 1.8 min on 16 vCPUs (Intel Xeon).", "r²SCAN single point with band energies, 2 runs (10 atoms, 210 k-points, spin-polarised): 2.8 min (bands at 44 k-points) and 4.3 min (bands at 115 k-points) on 16 vCPUs (Intel Xeon).", "r²SCAN single point with band energies (10 atoms, 3×3×3 k-mesh, bands at 21 k-points, spin-polarised): 2.3 min on 4 vCPUs (Intel Xeon).", "r²SCAN+SOC single point with band energies, 2 runs (10 atoms, 3×3×3 k-mesh): 2.4 min (bands at 21 k-points) and 7.6 min (with a search for the band edges over many further k-points) on 16 vCPUs (Intel Xeon).", "Together these used 30 vCPU-hours."]}}